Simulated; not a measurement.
{"formula": "MgHfO3", "space_group": "Cmcm", "property": "large polarons", "method": {"name": "r²SCAN, by Fröhlich's model and Feynman's solution of it, from the band masses, the Born charges and the vibrations at Γ", "program": "dft", "known_error": "In our tests on six simple semiconductors and halides, the electrons' coupling lay within 20% of the value that follows from measurements in five (listed by Devreese, arXiv:cond-mat/0004497) and was half of it in CuCl (whose measured phonon we took from memory), and holes, edges of d or f bands and compounds of Pb, Bi or Po weren't tested."}, "notes": ["The values leave out spin–orbit coupling.", "The remaining notes are on the crystal's structure and ground state.", "The gap in r²SCAN is typically 20 to 30% too narrow, by our tests."], "caution": "The crystal's structure or ground state is in some doubt; see the notes after the results.", "structure": {"cell": {"a": 7.812, "b": 7.741, "c": 7.769}, "sites": [["Mg", "4c", 0, 0.0193, 0.25], ["Mg", "4c", 0, 0.4533, 0.25], ["Hf", "8d", 0.25, 0.25, 0], ["O", "8e", 0.3366, 0, 0], ["O", "8f", 0, 0.1694, 0.569], ["O", "8g", 0.1671, 0.2296, 0.25]], "relaxed_in": "r²SCAN", "starting_structure": "a guess, made by putting other elements into another crystal's structure, and relaxing or resizing it with learned potentials"}, "values": {"electron_frohlich_coupling": null, "electron_polaron_binding_meV": null, "electron_polaron_mass_m_e": null, "hole_frohlich_coupling": null, "hole_polaron_binding_meV": null, "hole_polaron_mass_m_e": null, "mean_longitudinal_polar_phonon_meV": null}, "ground_state": {"method": "r²SCAN", "program": "dft", "energy_above_hull_meV_per_atom": 201, "magnetic_order": "none"}, "notes_on_the_results": {"notes": ["A vibration at Γ is imaginary, at 217i cm⁻¹, so the crystal would distort. That vibration's kinetic energy is 90% O. The model can't be solved with that vibration. ε∞, which doesn't depend on the vibrations, is 4.00.", "The remaining notes are on the crystal's structure and ground state.", "Another structure of this formula, one from Alexandria in space group R3c, lies 169 meV per atom below the crystal."]}, "run_times": {"this_property": ["r²SCAN DFPT Γ-point phonons, permittivity and Born charges with their ground state (20 atoms, 36 k-points, further k-points of its own for the field's response): 72 s on 16 vCPUs (Intel Xeon).", "r²SCAN single point with band energies (20 atoms, 36 k-points, bands at 56 k-points): 12 s on 16 vCPUs (Intel Xeon).", "Together these used 22 vCPU-minutes."]}}